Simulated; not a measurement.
{"formula": "C13H8BrNOS", "space_group": "P2_1", "property": "relaxed structure and formation energy", "method": {"name": "r²SCAN+rVV10", "program": "dft", "known_error": "On molecular and organic crystals with hydrogen in our tests, none with a Hubbard U, it put 14 formation energies 0.1 eV per atom below their measured enthalpies, and made volumes 5% too small, on average. Its competing phases and elements may have used any of our builds. Put on one zero, their energies agreed within 0.13 meV per atom in nine of ten, but about one magnetic run in fifty ended in another state."}, "notes": ["The hull is built from a list of measured and predicted phases of these elements, in the same method. Most of those were relaxed by a learned potential and then loosely by DFT, which in a few left the potential's cell as it was.", "The formation energy leaves out zero-point energy, which matters with so much hydrogen.", "The cohesive energy is relative to free atoms, and not to free molecules.", "An organic compound can lie far above the hull and still keep, since its bonds change only over high barriers.", "The groups are judged by their atoms' distances, and leave out bonds to metals.", "A label such as C1 counts that element's sites, in the structure's order.", "The formation energy is relative to graphite, H₂ molecules, O₂ molecules, N₂ molecules, orthorhombic S₈ and solid Br₂.", "Our list of phases has no other structure of this formula, so none was compared.", "In a crystal of molecules, the gap in r²SCAN+rVV10 was typically 35 to 45% narrower than by G₀W₀ in our tests."], "structure": {"cell": {"a": 7.44, "b": 3.908, "c": 19.058, "beta": 94.67}, "sites": [["C", "2a", 0.021, 0.02, 0.0945], ["C", "2a", 0.0473, 0.3678, 0.3557], ["C", "2a", 0.0573, 0.2064, 0.421], ["C", "2a", 0.0781, 0.3665, 0.7713], ["C", "2a", 0.0996, 0.809, 0.2126], ["C", "2a", 0.1472, 0.887, 0.1447], ["C", "2a", 0.1541, 0.5751, 0.8875], ["C", "2a", 0.2056, 0.5, 0.8209], ["C", "2a", 0.2049, 0.4945, 0.3303], ["C", "2a", 0.2216, 0.1629, 0.4606], ["C", "2a", 0.2379, 0.6905, 0.2662], ["C", "2a", 0.3684, 0.4323, 0.3695], ["C", "2a", 0.3814, 0.2648, 0.4335], ["H", "2a", 0.0653, 0.6068, 0.5596], ["H", "2a", 0.0589, 0.0801, 0.0423], ["H", "2a", 0.082, 0.8879, 0.674], ["H", "2a", 0.1179, 0.3249, 0.7187], ["H", "2a", 0.2254, 0.0461, 0.5122], ["H", "2a", 0.2841, 0.8411, 0.1315], ["H", "2a", 0.3422, 0.5455, 0.8075], ["H", "2a", 0.5113, 0.2136, 0.4613], ["O", "2a", 0.3326, 0.3104, 0.6394], ["N", "2a", 0.4063, 0.769, 0.2594], ["S", "2a", 0.4528, 0.064, 0.6803], ["Br", "2a", 0.3296, 0.759, 0.9548]], "relaxed_in": "r²SCAN+rVV10", "before_relaxation": {"source": "a measured one from the Crystallography Open Database", "space_group": "P2_1", "cell": {"a": 7.526, "b": 3.996, "c": 19.305, "beta": 95.04}, "sites": [["C", "2a", 0.0177, 0, 0.0955], ["C", "2a", 0.0474, 0.3837, 0.3565], ["C", "2a", 0.0598, 0.2225, 0.4204], ["C", "2a", 0.078, 0.3779, 0.7713], ["C", "2a", 0.0973, 0.8088, 0.2134], ["C", "2a", 0.1421, 0.8736, 0.1454], ["C", "2a", 0.1553, 0.5622, 0.8875], ["C", "2a", 0.204, 0.5039, 0.8209], ["C", "2a", 0.2045, 0.4993, 0.3306], ["C", "2a", 0.2226, 0.1731, 0.4588], ["C", "2a", 0.2357, 0.6914, 0.2661], ["C", "2a", 0.3664, 0.4339, 0.3681], ["C", "2a", 0.3814, 0.2705, 0.4317], ["H", "2a", 0.046, 0.6436, 0.5616], ["H", "2a", 0.0497, 0.0442, 0.0499], ["H", "2a", 0.0651, 0.9151, 0.6691], ["H", "2a", 0.1107, 0.3369, 0.7256], ["H", "2a", 0.2263, 0.0732, 0.5036], ["H", "2a", 0.2599, 0.8297, 0.1338], ["H", "2a", 0.3219, 0.5498, 0.8095], ["H", "2a", 0.4944, 0.2265, 0.4558], ["O", "2a", 0.3395, 0.3056, 0.6408], ["N", "2a", 0.4021, 0.7643, 0.2588], ["S", "2a", 0.4562, 0.0597, 0.6812], ["Br", "2a", 0.3278, 0.7382, 0.9551]]}}, "values": {"formation_energy_eV_per_atom": 0.019, "energy_above_hull_meV_per_atom": 317, "cohesive_energy_eV_per_atom": 5.23, "band_gap_eV": 2.48, "gap_is_direct": false, "least_direct_gap_eV": 2.51, "density_g_per_cm3": 1.84, "volume_Å3_per_atom": 11.05, "magnetic_order": "none", "covalent_groups_of_non_metals_per_formula_unit": {"C13H8BrNOS": 1}, "dimensions_of_bonding": 0, "is_polar": true, "nearest_neighbours_Å": {"C–H": 1.08, "C–N": 1.31, "C–C": 1.38, "O–S": 1.49, "C–Br": 1.9}, "neighbours": {"C1, C2, C3, C4, C6, C8, C10 and C13": "1 H at 1.08 Å and 2 C at 1.38 to 1.40 Å (C–C–C 118 to 121°)", "C5 and C9": "3 C at 1.40 to 1.48 Å", "C7": "2 C at 1.39 Å (122° apart) and 1 Br at 1.90 Å", "C11": "1 N at 1.31 Å and 2 C at 1.47 and 1.48 Å", "C12": "2 C at 1.38 and 1.40 Å (123° apart) and 1 S at 1.77 Å", "H1, H2, H3, H4, H5, H6, H7 and H8": "1 C at 1.08 Å", "O": "1 S at 1.49 Å", "N": "1 C at 1.31 Å and 1 S at 1.69 Å (C–N–S 112°)", "S": "1 O at 1.49 Å, 1 N at 1.69 Å and 1 C at 1.77 Å", "Br": "1 C at 1.90 Å"}, "lowest_mixture_of_other_formulas": [{"formula": "C", "share_of_atoms": 0.5}, {"formula": "NH4Br", "space_group": "P-43m", "share_of_atoms": 0.24, "formation_energy_eV_per_atom": -0.6, "structure_is_from": "the Materials Project"}, {"formula": "H2O", "space_group": "R-3", "share_of_atoms": 0.12, "formation_energy_eV_per_atom": -1.067, "structure_is_from": "the Materials Project"}, {"formula": "CH4", "space_group": "I-43m", "share_of_atoms": 0.1, "formation_energy_eV_per_atom": -0.258, "structure_is_from": "the Materials Project"}, {"formula": "S", "share_of_atoms": 0.04}], "energy_above_that_mixture_meV_per_atom": 317}, "measured": ["Measured at 133 K: a = 7.526 Å, b = 3.996 Å, c = 19.305 Å and β = 95.04° (Chem.Commun., 2014; COD 7115589). The relaxed volume is 4.5% smaller. In the measured cell, the relaxed fractional coordinates put every atom but H within 0.09 Å of its measured place, and every H within 0.22 Å. A measured place of H is often rough, above all where it was found with X-rays, which hardly see H and put it too near the atom that it is bonded to."], "notes_on_the_results": {"notes": ["DFT reaches this structure both by itself and after a learned potential has taken the relaxation's first steps. No distortion of lower symmetry was looked for, except any that an order of spins or orbitals brings, so the crystal may be unstable against one.", "The strongest bonds, judged by their lengths, form separate C₁₃H₈ONSBr groups, and the shortest contact between those is H–O at 2.29 Å. Between atoms other than H it is O–S at 3.16 Å.", "No moments survive from a start with parallel spins.", "The band gap is indirect, from the zone-boundary point k = (0.5, 0.5, 0) to Γ. The least direct gap lies at the zone-boundary point k = (0.5, 0.5, 0). Here k is in the reciprocal axes of the conventional cell."]}, "run_times": {"relaxation_and_ground_state": ["The learned potential PET-MAD, first guess at the structure, which DFT may not use (50 atoms): 33 s on 4 vCPUs (AMD EPYC).", "r²SCAN+rVV10 single point, 2 runs (50 atoms, 18 k-points, spin-polarised): 20 s each on 16 vCPUs (AMD EPYC).", "r²SCAN+rVV10 relaxation, 4 runs (50 atoms): from 15 s (18 k-points, 2 steps) to 48 s (18 k-points, 15 steps) on 16 vCPUs (AMD EPYC), summing to 1.9 min.", "r²SCAN+rVV10 single point with band energies, 2 runs (50 atoms, 18 k-points): 19 s (bands at 22 k-points) and 27 s (bands at 54 k-points) on 16 vCPUs (AMD EPYC).", "Together these used 56 vCPU-minutes."]}}